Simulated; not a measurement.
{"formula": "V2O5", "space_group": "P2_1/c", "property": "refractive index and optical absorption", "method": {"name": "r²SCAN+rVV10 by independent particles, moved to HSE06's gap, without excitons, local fields, phonons or spin–orbit coupling", "program": "dft", "known_error": "In our tests on 54 crystals with direct gaps over 1.2 eV, it missed the refractive index measured below the gap by 3% on average, while Abbe numbers were about a quarter too high, and absorption near the edge was often only half the measured."}, "notes": ["Local fields would lower the index and the absorption most for light polarised perpendicular to its layers. In our tests on four layered semiconductors, that index less the one within the layers was 0.2 to 0.6 too high, so a large birefringence may be half the real one, and a small one many times too small or of the wrong sign.", "The onsets share the error of HSE06's gap. In our tests on 25 oxides of early transition metals to which it gave 2 to 4 eV, HSE06 missed the measured gap, mostly an edge of absorption, by 0.4 eV on average, and was usually too wide.", "The remaining notes are on the crystal's structure and ground state.", "In our tests on thirteen oxides of pentavalent V, the gap in r²SCAN was from 13% narrower than the measured one to 30% wider, and more often wider."], "caution": "The crystal's structure or ground state is in some doubt; see the notes after the results.", "structure": {"cell": {"a": 5.078, "b": 5.363, "c": 7.907, "beta": 114.57}, "sites": [["V", "4e", 0.2901, 0.0352, 0.219], ["O", "2a", 0, 0, 0], ["O", "4e", 0.1864, 0.5587, 0.8712], ["O", "4e", 0.4305, 0.1573, 0.7801]], "relaxed_in": "r²SCAN+rVV10", "starting_structure": "a calculated one from the Alexandria database"}, "values": {"refractive_index_at_long_wavelengths": 2.13, "electronic_permittivity": 4.52, "refractive_index_at_589_nm": 2.22, "refractive_index_at_589_nm_by_polarisation": {"along b": 2.14, "at 45° from a": 2.21, "at 21° from c": 2.3}, "birefringence_at_long_wavelengths": 0.163, "birefringence_at_589_nm": 0.163, "abbe_number": 16, "onset_of_direct_absorption_at_1_per_μm_eV": 3.72, "onset_above_band_gap_eV": 0.13, "onset_of_direct_absorption_at_10_per_μm_eV": 4.1, "direct_absorption_at_589_nm_per_μm": 0, "efficiency_of_an_ideal_solar_cell_0.5_μm_thick_by_direct_absorption_percent": 0.6}, "measured": ["Measured on V2O5 (Pmmn): electronic permittivity 4.", "Measured on V2O5 (Pmmn): refractive index 2.42."], "ground_state": {"method": "r²SCAN+rVV10", "program": "dft", "energy_above_hull_meV_per_atom": 63, "magnetic_order": "none"}, "notes_on_the_results": {"notes": ["Every transition is moved up by 1.16 eV, which makes the least direct gap 3.61 eV, as in HSE06. The band gap in HSE06 is 3.59 eV, and without phonons nothing is absorbed between the two.", "The transition across r²SCAN+rVV10's least direct gap, at Γ, is weak: its Kane energy 2|p|²/m is 0.24 eV, as a mean over polarisations. The first transition at that point whose mean Kane energy is 1 eV or more lies 0.53 eV higher.", "Some polarisation reaches 1 per μm at 3.63 eV, and at 3.83 eV all of them do, a spread of 0.20 eV. The first polarisation lies at 3° from c and the last along b, 90° apart.", "Up to 11 eV, the mean ε₂, smoothed, has peaks of 7.6 at 5.7 eV, 5.6 at 8.4 eV and 4.5 at 9.9 eV.", "The remaining notes are on the crystal's structure and ground state.", "The crystal lies 63 meV per atom above another structure of this formula, one from our own calculations in space group P4/n.", "Another structure of this formula, a measured one (COD 2020756) in space group Pmmn, lies 49 meV per atom below the crystal."]}, "run_times": {"this_property": ["HSE06 single point with band energies (14 atoms, 54 k-points, bands at 8 k-points): 22 s on 16 vCPUs (AMD EPYC).", "r²SCAN+rVV10 single point with independent-particle optics, 2 runs (14 atoms, 90 k-points): 21 s (1 k-point for the optics, 41 empty bands) and 3.1 min (63 empty bands) on 4 vCPUs (AMD EPYC).", "Together these used 20 vCPU-minutes."]}}